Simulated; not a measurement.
{"property": "XPS core-level shifts at a defect", "host": "monoclinic HfO₂", "formula": "HfO2", "space_group": "P2_1/c", "defect": "an interstitial O", "symbol": "O_i(+2)", "charge": 2, "series": ["Core-level shifts of the host's atoms around native defects in monoclinic HfO₂"], "method": "Every value is calculated by DFT, and not measured, in the plane-wave PAW program VASP 6.6.1. The cell has 144 sites, on a lattice from r²SCAN in our DFT code, with one mean-value k-point, a cutoff of 410 eV and the PAW files Hf_sv_GW and O. The start is the lowest state of this charge in an earlier search of many sites, shapes and spins, in r²SCAN and HSE06. Its relaxation is in the meta-GGA r²SCAN, as a closed shell. That state's bonds, charges and core levels are used to choose at most three atoms, within 5.5 Å of the defect. On that structure, r²SCAN, the screened hybrid HSE06 and the GGA PBEsol give each one's binding energy as the difference of two total energies (ΔSCF), without and with a whole core hole. Its electron leaves the cell, the valence electrons relax, and the atoms and the other core electrons are held. The hole has no spin, and there is no spin–orbit coupling. Such an energy holds a constant of the PAW file, so only its shift is given, from a reference in the same supercell. Our own code aligns each cell with the perfect one by its far atoms' core levels, and takes out the potential of a charged defect's images, as Kumagai and Oba's point charges (Phys. Rev. B 89, 195205) in the crystal's calculated static permittivity. Bader charges are from critic2, with the smooth valence density summed in the whole density's basins, so they can differ from all-electron ones. The warm-ups start from neutral atoms' density, which in a charged cell draws a harmless warning from VASP's mixer (BRMIX).", "definitions": "A positive shift is to a higher binding energy. It's that between two peaks of one sample, with one Fermi level, in the limit of few defects. A defect that moves the Fermi level also moves all the peaks together, which isn't counted. A charged defect's own potential is counted, with no screening by free carriers or by a nearby defect of the other sign. The initial-state part is from the Kohn–Sham core level in the ground state, and the screening part is the rest, which is negative where the electrons screen the hole better than at the reference. The final state is the one that an SCF with a closed shell reached, and there are no satellites, widths or intensities. Few atoms lie beside a dilute defect, so a shift doesn't show that its peak could be seen. A small v is a vacancy.", "lab_check": "This method missed its lab check, whose mark was a mean miss of 25%. On 36 shifts of a host's atom with one or two known bonds changed, r²SCAN's mean miss was 0.63 eV, or 56% of the measured shifts' mean size (59% in HSE06 and 52% in PBEsol). Of the 34 that were measured at 0.3 eV or more, it gave 33 the right sign and 1 almost no shift, but it gave the smaller shift of Si–H in silicon the wrong sign. All are lines of O, C, Si, Ge or As, so no metal's line was checked, and none was measured at a lone defect in a bulk crystal. They are of the same bond at a surface, at an interface or in a film, where its strain, screening and charge differ. Our shift was too large in 13 of the 14 where our defect was charged (mostly O–H), and too small in 15 of the 22 where it was neutral. On 6 shifts between two forms of a guest, mostly in heavily doped or implanted samples, r²SCAN's mean miss was 2.55 eV (89%), with every sign right. Most of that miss is from two shifts in SiO₂ between forms of opposite charge, which it made about 2.5 times too large.", "known_error": "In our tests in r²SCAN, a cell about twice as large moved 35 shifts at 16 charged defects by a mean 0.02 eV (1.5% of their mean size) and at most 0.08, and 12 shifts at 6 neutral ones by a mean 0.04 eV (6%) and at most 0.15, at a deep defect in silicon. A cutoff of 600 eV with harder PAW files for the light elements moved 20 shifts by a mean 0.01 eV (0.7%). Like atoms' core levels in the perfect cells differ by up to 0.04 eV, and mostly by under 0.01, so a shift of under 0.1 eV means little. Searching 61 defects again, with three times the random moves, found a lower state at 7 of their 183 stable charges (4%).", "notes": ["In our tests on a few gas molecules, this PAW file for Hf, with its frozen core, made Hf 4f shifts from the HfO₂ molecule's line about 0.3 eV (19%) larger than all-electron ΔSCF's in PySCF."], "lines": [{"line": "O 1s", "atom": "O1", "which": "part of the defect itself, on no site of O's own or sharing one", "neighbours_in_r²SCAN": "2 O at 1.47 to 1.51 Å and 2 Hf at 2.27 to 2.60 Å", "Bader_charge_in_r²SCAN_e": -0.15, "against": "the mean line of O's sites in the perfect crystal", "note": "With the hole the lowest empty level lies only 0.07 eV in r²SCAN and 0.03 eV in PBEsol above the highest filled one, at this k-point, and the far atoms feel only part of the charge that they do of a hole in the perfect crystal (61% in r²SCAN and 55% in PBEsol). So some charge may have fallen towards that hole, or another final state may lie close by, and this shift is less sure.", "shift_eV": {"r²SCAN": 5.47, "HSE06": 6.03, "PBEsol": 5.17}, "agreement_between_methods": "The three methods agree on the sign. They span 0.86 eV, or 15% of their mean size.", "parts_in_r²SCAN_eV": {"initial_state": 6.15, "screening": -0.68}, "alignment_and_images_included_in_r²SCAN_eV": 0.43, "reference_sites_in_r²SCAN": [{"share": 0.5, "neighbours": "4 Hf at 2.14 to 2.25 Å", "Bader_charge_e": -1.35, "shift_from_the_mean_eV": 0.24}, {"share": 0.5, "neighbours": "3 Hf at 2.04 to 2.14 Å", "Bader_charge_e": -1.29, "shift_from_the_mean_eV": -0.24}]}, {"line": "Hf 4f", "atom": "Hf4", "which": "the Hf whose bonds the defect changes most, or one of several such, which is on or near a site of its own, 2.3 Å from the nearest part of the defect", "neighbours_in_r²SCAN": "8 O at 2.04 to 2.27 Å", "Bader_charge_in_r²SCAN_e": 2.62, "against": "the line of Hf in the perfect crystal", "shift_eV": {"r²SCAN": 0.75, "HSE06": 0.82, "PBEsol": 0.67}, "agreement_between_methods": "The three methods agree on the sign. They span 0.15 eV, or 20% of their mean size.", "parts_in_r²SCAN_eV": {"initial_state": 0.77, "screening": -0.02}, "alignment_and_images_included_in_r²SCAN_eV": 0.42, "reference_sites_in_r²SCAN": [{"neighbours": "7 O at 2.04 to 2.25 Å", "Bader_charge_e": 2.65}]}], "structure_in_r²SCAN": {"shape": "One O lies between the sites, with 2 O at 1.47 to 1.51 Å and 2 Hf at 2.27 to 2.60 Å.", "largest_force_eV_per_Å": 0.02, "triplet_above_the_closed_shell_at_this_structure_and_k_point_eV": 2.87, "nearest_and_most_shifted_atoms": {"columns": "atom, x, y and z (Å from the defect's middle), Bader charge (e), and initial-state shift (eV; Hf 4f and O 1s) from its own site in the perfect crystal, or for one of the defect's own atoms from its reference", "rows": ["O1 0.000 0.000 0.000 -0.15 +6.15", "O2 0.338 -1.365 -0.437 -0.68 +3.84", "O3 -0.049 0.904 -1.202 -0.72 +3.73", "Hf4 1.952 0.032 -1.163 +2.62 +0.77", "O5 0.040 -0.740 2.262 -1.26 +0.47", "O6 -0.519 1.981 1.278 -1.27 +0.39", "Hf7 -1.662 0.398 1.965 +2.67 +0.45", "O8 -2.341 -1.100 0.555 -1.34 +0.32", "O9 2.377 1.479 0.298 -1.34 +0.44", "O10 2.738 -1.068 0.510 -1.35 +0.66", "Hf11 1.261 -2.232 1.594 +2.65 +0.63", "O12 -1.874 -1.150 -2.068 -1.35 +0.51", "Hf13 -1.305 2.685 -0.589 +2.65 +0.62", "Hf14 -1.395 -2.684 -0.668 +2.63 +0.43", "O15 0.969 -0.652 -2.938 -1.30 +0.50", "O16 -2.799 1.440 0.334 -1.35 +0.40", "O17 2.782 1.526 -2.309 -1.33 +0.67"]}, "primitive_cell_Å": ["5.1136 0.0000 -0.0068", "0.0000 5.1816 0.0000", "-0.8647 0.0000 5.2237"], "supercell_matrix": [[-1, 2, -1], [1, 2, 1], [2, -1, -1]], "nearest_image_Å": 12.4}, "run_times": ["r²SCAN relaxation in VASP, with core levels and a triplet's single point (145 atoms): 775 s on 16 vCPUs (AMD EPYC).", "r²SCAN relaxation of the perfect cell in VASP, with core levels and Bader charges (144 atoms): 341 s on 16 vCPUs (AMD EPYC).", "r²SCAN single point in VASP, and its Bader charges in critic2, 2 runs (144 to 145 atoms): 274 to 302 s each on 16 vCPUs (AMD EPYC, Intel Xeon).", "r²SCAN single points without a core hole and with each, in VASP, from a semilocal warm-up, 3 runs (144 to 145 atoms): 580 to 979 s each on 16 vCPUs (AMD EPYC).", "HSE06 single point without a core hole, in VASP, from a semilocal warm-up, 2 runs (144 to 145 atoms): 1,096 to 2,157 s each on 16 vCPUs (AMD EPYC, Intel Xeon).", "HSE06 single point with a core hole, in VASP, from a semilocal warm-up, 5 runs (144 to 145 atoms): 1,254 to 2,346 s each on 16 vCPUs (AMD EPYC, Intel Xeon).", "PBEsol single points without a core hole and with each, in VASP, from a semilocal warm-up, 3 runs (144 to 145 atoms): 370 to 814 s each on 16 vCPUs (AMD EPYC).", "PBEsol single point without a core hole, in VASP, from a semilocal warm-up (144 atoms): 222 s on 16 vCPUs (AMD EPYC)."]}